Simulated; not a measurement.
{"formula": "MgCd3Te4", "space_group": "P-43m", "property": "Bader charges", "method": {"name": "r²SCAN+rVV10, with Bader's analysis of the density", "program": "our DFT code", "known_error": "In our tests on over 100 crystals, our DFT code's and VASP's mean charges of an element differed by 0.01 e in the median, and by about 0.3 e at most, in perchlorates, where our DFT code's match a calculation with all the electrons."}, "notes": ["A Bader charge is not an oxidation state: in a salt it's usually smaller, and in an alloy it also counts how the atoms share the space.", "Our own script averages the atoms' charges, and gives any maximum of the density on a bond between two like atoms of a non-metal or metalloid to those atoms.", "The values leave out spin–orbit coupling.", "The remaining notes are on the crystal's structure and ground state.", "The gap in r²SCAN+rVV10 is typically 20 to 30% too narrow, by our tests.", "With spin–orbit coupling a gap in r²SCAN+rVV10 is usually too narrow, so it needn't be nearer the real one than the gap without."], "structure": {"cell": {"a": 6.496}, "sites": [["Mg", "1a", 0, 0, 0], ["Cd", "3c", 0, 0.5, 0.5], ["Te", "4e", 0.2472, 0.2472, 0.2472]], "relaxed_in": "r²SCAN+rVV10", "starting_structure": "a calculated one from the Alexandria database"}, "values": {"mean_charges_e": {"Mg": 1.6, "Cd": 0.61, "Te": -0.86}, "mean_basin_volumes_Å3": {"Mg": 7.6, "Cd": 24.5, "Te": 48.2}}, "ground_state": {"method": "r²SCAN+rVV10", "program": "our DFT code", "energy_above_hull_meV_per_atom": 2, "magnetic_order": "none"}, "run_times": {"this_property": ["Our DFT code, r²SCAN+rVV10 single point with Bader charges (8 atoms, 128 k-points): 16 s on 4 vCPUs (AMD EPYC)."]}}